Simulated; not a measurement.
{"formula": "CaY2Te4", "space_group": "P2/m", "property": "Seebeck coefficient against doping and temperature", "of": {"carriers": "electrons"}, "method": {"name": "Boltzmann equation at a constant relaxation time, on HSE06's bands with spin–orbit coupling, as our own script fitted them to its levels and r²SCAN's", "program": "The DFT code and BoltzTraP2 26.3.1", "known_error": "In our tests on 16 doped crystals with gaps under 1 eV in r²SCAN, it missed 66 measured coefficients by 20 μV/K in the median, and nine in ten by under 70."}, "notes": ["BoltzTraP2 interpolated the bands from 289 k-points that symmetry leaves distinct, and misses further points near the edges by about 1 meV.", "Each mass is that of one parabolic band with as many electrons and the same conductivity or Seebeck coefficient. Those are of the electrons alone, and count the undoped crystal's own among them.", "The values without an axis are for grains of all orientations side by side. In so low a symmetry the axes are the conductivity's principal ones, which are found anew at each doping and temperature.", "While one sign of carrier conducts, the coefficient depends on how the relaxation time changes with energy, and not on its length. The second set of values has scattering in proportion to the density of states, which in doped crystals missed measurements by more, nearly always falling short, and sometimes had the wrong sign.", "Doping only moves the Fermi level in the static crystal's bands, which is crude at 10²¹ per cm³. Phonon drag and polarons are left out, and whether the crystal can be so doped or so heated isn't calculated.", "The remaining notes are on the crystal's structure and ground state.", "Without spin–orbit coupling, a narrow gap in r²SCAN+rVV10 of a compound of Sb, Te, Hg or Tl can be too wide as well as too narrow.", "With spin–orbit coupling a gap in r²SCAN+rVV10 is usually too narrow, so it needn't be nearer the real one than the gap without."], "caution": "Some of these results are doubtful; see the notes after them.", "structure": {"cell": {"a": 7.498, "b": 4.386, "c": 7.654, "beta": 108.14}, "sites": [["Ca", "1a", 0, 0, 0], ["Y", "1f", 0, 0.5, 0.5], ["Y", "1g", 0.5, 0, 0.5], ["Te", "2m", 0.2474, 0, 0.7409], ["Te", "2n", 0.2597, 0.5, 0.2526]], "relaxed_in": "r²SCAN+rVV10", "starting_structure": "a calculated one from the Materials Project"}, "values": {"net_doping_per_cm3": [1e+18, 1e+19, 1e+20, 1e+21], "seebeck_coefficient_microvolt_per_K": {"300 K": [-419, -230, -95, -32], "600 K": [-537, -343, -174, -62], "900 K": [-576, -414, -231, -88]}, "seebeck_coefficient_with_scattering_by_density_of_states_microvolt_per_K": {"300 K": [-357, -170, -38, -20], "600 K": [-452, -258, -95, -36], "900 K": [-474, -322, -146, -50]}, "seebeck_coefficient_by_axis_microvolt_per_K": {"best conducting": {"300 K": [-417, -227, -89, -31], "600 K": [-529, -335, -166, -61], "900 K": [-571, -405, -222, -87]}, "second": {"300 K": [-416, -226, -89, -30], "600 K": [-528, -334, -164, -57], "900 K": [-573, -402, -219, -82]}, "third": {"300 K": [-458, -276, -152, -38], "600 K": [-620, -424, -236, -72], "900 K": [-599, -481, -284, -100]}}, "conductivity_over_relaxation_time_1e18_per_ohm_m_s": {"300 K": [0.077, 0.76, 7.2, 60], "600 K": [0.072, 0.72, 6.9, 60], "900 K": [0.072, 0.68, 6.6, 58]}, "conductivity_over_relaxation_time_by_axis_1e18_per_ohm_m_s": {"best conducting": {"300 K": [0.12, 1.2, 11, 77], "600 K": [0.11, 1.1, 9.8, 77], "900 K": [0.1, 0.96, 9.1, 75]}, "second": {"300 K": [0.1, 0.99, 8.9, 63], "600 K": [0.09, 0.89, 8.2, 62], "900 K": [0.084, 0.8, 7.6, 60]}, "third": {"300 K": [0.012, 0.13, 2.1, 40], "600 K": [0.02, 0.21, 2.6, 40], "900 K": [0.03, 0.28, 3.1, 39]}}, "undoped_seebeck_coefficient_microvolt_per_K": {"600 K": -121, "900 K": -122}, "undoped_seebeck_coefficient_with_scattering_by_density_of_states_microvolt_per_K": {"600 K": 77, "900 K": 11}, "undoped_seebeck_coefficient_by_axis_microvolt_per_K": {"best conducting": {"600 K": -210, "900 K": -173}, "second": {"600 K": -215, "900 K": -187}, "third": {"600 K": 302, "900 K": 103}}, "undoped_conductivity_over_relaxation_time_1e18_per_ohm_m_s": {"600 K": 0.00056, "900 K": 0.021}, "undoped_conductivity_over_relaxation_time_by_axis_1e18_per_ohm_m_s": {"best conducting": {"600 K": 0.00076, "900 K": 0.028}, "second": {"600 K": 0.00061, "900 K": 0.022}, "third": {"600 K": 0.0003, "900 K": 0.013}}, "undoped_carriers_of_each_sign_per_cm3": {"600 K": 4300000000000000.0, "900 K": 1.8e+17}, "fermi_level_above_the_conduction_band_bottom_eV": {"300 K": [-0.06, 0.01, 0.12, 0.4], "600 K": [-0.18, -0.06, 0.1, 0.39], "900 K": [-0.33, -0.15, 0.05, 0.38]}, "conductivity_mass_in_electron_masses": {"300 K": [0.37, 0.37, 0.39, 0.47], "600 K": [0.39, 0.39, 0.41, 0.47], "900 K": [0.41, 0.41, 0.43, 0.48]}, "seebeck_mass_in_electron_masses": {"300 K": [0.56, 0.57, 0.73, 1.1], "600 K": [0.7, 0.72, 0.82, 1.1], "900 K": [0.83, 0.84, 0.9, 1.0]}, "highest_power_factor_over_relaxation_time_1e10_W_per_m_K2_s": {"300 K": 8.0, "600 K": 27, "900 K": 49}, "doping_at_that_power_factor_per_cm3": {"300 K": 4e+20, "600 K": 4e+20, "900 K": 5e+20}, "seebeck_coefficient_at_that_power_factor_microvolt_per_K": {"300 K": -59, "600 K": -99, "900 K": -124}, "with_a_coefficient_of_at_least_100_microvolt_per_K": {"highest_power_factor_over_relaxation_time_1e10_W_per_m_K2_s": {"300 K": 6.3, "600 K": 27}, "doping_at_that_power_factor_per_cm3": {"300 K": 9e+19, "600 K": 4e+20}, "seebeck_coefficient_at_that_power_factor_microvolt_per_K": {"300 K": -101, "600 K": -101}}, "gap_of_these_bands_eV": 0.9}, "ground_state": {"method": "r²SCAN+rVV10", "program": "dft", "energy_above_hull_meV_per_atom": 13, "magnetic_order": "none"}, "notes_on_the_results": {"notes": ["The bands are r²SCAN's, corrected by a fit to HSE06's own levels at 50 k-points. Near the edges the fit misses a point that is left out of it by about 1 meV, on average.", "The bands have a gap of 0.90 eV, against a gap of 0.62 eV in r²SCAN with spin–orbit coupling. HSE06 was made self-consistent on a thin k-mesh, which can widen a narrow gap by about 0.05 eV.", "Within 0.3 eV of their bottom, the conduction bands have minima at Γ (one valley), at the zone-boundary point k = (0.5, 0.5, −0.5) (one valley, 0.10 eV higher) and at the zone-boundary point k = (0.5, 0.5, −0.5) (one valley, 0.20 eV higher). Here k is in the reciprocal axes of the conventional cell. Valleys with a barrier of under 15 meV between them count as one.", "The undoped crystal's own electrons and holes change the coefficient by 10 μV/K or more up to 10¹⁸ per cm³ at 900 K, and the second set's often at heavier doping and lower temperature too. Those values hang on the gap, and on giving electrons and holes the same relaxation time.", "The undoped values hang on the gap, and the coefficient above all on the assumption that electrons and holes have the same relaxation time. At 600 and 900 K the two sets disagree even in its sign, so the bands alone don't settle it. At 600 K they hold only for a perfect crystal, since a real one's defects can outnumber so few carriers. At 300 K the gap is too wide for the sums to give them.", "The highest power factor is sought among the dopings of 10¹⁷ to 10²¹ per cm³ that give the coefficient the carriers' own sign, and leave the Fermi level within 0.5 eV of the gap. At 300 and 600 K its coefficient is under 100 μV/K in size, so the carriers' own conduction of heat would leave a poor thermoelectric."]}, "run_times": {"this_property": ["r²SCAN single point, 2 runs (7 atoms): 7 s (36 k-points) and 22 s (150 k-points) on 4 vCPUs (Intel Xeon).", "r²SCAN single point with band energies, 2 runs (7 atoms, 96 k-points): 9 s (bands at 5 k-points) and 33 s (bands at 134 k-points) on 4 vCPUs.", "r²SCAN+SOC single point with band energies, 4 runs (7 atoms, 80 k-points): from 10 s (bands at 10 k-points) to 48 s (bands at 145 k-points) on 16 vCPUs (AMD EPYC), summing to 1.9 min.", "Gaussian-process model of a hybrid's correction to the bands, 3 runs: 1 s each on 4 vCPUs (Intel Xeon), summing to 3 s.", "HSE06+SOC single point with band energies, 2 runs (7 atoms, 16 k-points, light settings): 1.9 min (bands at 22 k-points) and 2.2 min (bands at 18 k-points) on 16 vCPUs (AMD EPYC).", "BoltzTraP2, band interpolation and Boltzmann transport (7 atoms, 5 bands, 289 irreducible k-points): 5 s on 4 vCPUs (Intel Xeon).", "BoltzTraP2, band interpolation and search for valleys (7 atoms, 5 bands, 289 irreducible k-points): 3 s on 4 vCPUs (Intel Xeon).", "Together these used 1.7 vCPU-hours."]}}